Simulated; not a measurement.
{"formula": "C6H14N8O10S", "space_group": "C2/c", "property": "spin–orbit splittings at the band edges", "method": {"name": "r²SCAN with spin–orbit coupling", "program": "dft", "known_error": "In our tests on 11 semiconductors with no atom heavier than tellurium, r²SCAN's split-off energies were typically 5% under the measured ones (in Carrier and Wei, arXiv:cond-mat/0403409), while its gaps are usually too narrow, and its spin splittings have had only one test against measurement (Sakano et al., arXiv:1205.3005)."}, "notes": ["The bands, and so the gap, were made self-consistent with spin–orbit coupling, with no atom moved.", "The crystal has an inversion, which with time reversal keeps every level twofold, so no band's spins are split.", "Coordinates of k are in the reciprocal axes of the conventional cell.", "The remaining notes are on the crystal's structure and ground state.", "In a crystal of molecules, the gap in r²SCAN+rVV10 was typically 35 to 45% narrower than by G₀W₀ in our tests."], "values": {"r²SCAN_gap_without_the_coupling_eV": 3.42, "r²SCAN_gap_with_the_coupling_eV": 3.42, "valence_top_at": "near k = (1, 0, −0.17)", "conduction_bottom_at": "near k = (0.17, 0.5, −0.08)", "valence_spin_splitting_meV": 0, "valence_spin_splitting_coefficient_α_eV_Å": 0, "conduction_spin_splitting_meV": 0, "conduction_spin_splitting_coefficient_α_eV_Å": 0}, "structure": {"cell": {"a": 18.433, "b": 5.848, "c": 13.315, "beta": 109.28}, "sites": [["C", "8f", 0.096, 0.0425, 0.0318], ["C", "8f", 0.1461, 0.2342, 0.4681], ["C", "8f", 0.171, 0.3678, 0.3913], ["H", "8f", 0.0439, 0.3409, 0.9768], ["H", "8f", 0.0539, 0.2843, 0.1102], ["H", "8f", 0.0955, 0.0599, 0.8702], ["H", "8f", 0.1131, 0.1415, 0.6767], ["H", "8f", 0.2236, 0.3433, 0.8805], ["H", "8f", 0.219, 0.4524, 0.1325], ["H", "8f", 0.2206, 0.2955, 0.2259], ["O", "8f", 0.0122, 0.4929, 0.8461], ["O", "8f", 0.0685, 0.203, 0.7654], ["O", "8f", 0.1586, 0.2958, 0.301], ["O", "8f", 0.2063, 0.4448, 0.9329], ["O", "8f", 0.2493, 0.3308, 0.1778], ["N", "8f", 0.0594, 0.2314, 0.0403], ["N", "8f", 0.1107, 0.0277, 0.444], ["N", "8f", 0.1244, 0.12, 0.6059], ["N", "8f", 0.1551, 0.2951, 0.5658], ["S", "4e", 0, 0.6469, 0.25]], "relaxed_in": "r²SCAN+rVV10", "starting_structure": "a measured one from the Crystallography Open Database"}, "ground_state": {"method": "r²SCAN+rVV10", "program": "dft", "energy_above_hull_meV_per_atom": 111, "magnetic_order": "none"}, "notes_on_the_results": {"notes": ["Without the coupling, neither edge is a threefold level that lies clear of the other bands, so no split-off energy is given."]}, "run_times": {"this_property": ["r²SCAN single point, 2 runs (78 atoms): 8 s (16 k-points) and 28 s (81 k-points) on 16 vCPUs (Intel Xeon).", "r²SCAN single point with band energies, 3 runs (78 atoms, 16 k-points): from 12 s (bands at 10 k-points) to 68 s (bands at 58 k-points) on 16 vCPUs (Intel Xeon), summing to 1.8 min.", "r²SCAN+SOC single point with band energies (78 atoms, 16 k-points, with a search for the band edges over many further k-points): 2.1 min on 16 vCPUs (Intel Xeon).", "Together these used 71 vCPU-minutes."]}}